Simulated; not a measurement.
{"formula": "Ag4GaTe5", "space_group": "I4/m", "property": "Bader charges", "method": {"name": "r²SCAN+rVV10, with Bader's analysis of the density", "program": "our DFT code", "known_error": "In our tests on over 100 crystals, our DFT code's and VASP's mean charges of an element differed by 0.01 e in the median, and by about 0.3 e at most, in perchlorates, where our DFT code's match a calculation with all the electrons."}, "notes": ["Sites are numbered by element in the order of the structure's list, and are given only where an element's atoms differ by 0.05 e or more.", "A Bader charge is not an oxidation state: in a salt it's usually smaller, and in an alloy it also counts how the atoms share the space.", "Our own script averages the atoms' charges, and gives any maximum of the density on a bond between two like atoms of a non-metal or metalloid to those atoms.", "Electrons between the atoms, as in an electride, count as an atom's unless the density has a maximum there.", "The values leave out spin–orbit coupling."], "structure": {"cell": {"a": 9.184, "c": 5.768}, "sites": [["Ag", "8h", 0.2048, 0.3968, 0], ["Ga", "2a", 0, 0, 0], ["Te", "2b", 0, 0, 0.5], ["Te", "8h", 0.0874, 0.7064, 0]], "relaxed_in": "r²SCAN+rVV10", "starting_structure": "a calculated one from the Alexandria database"}, "values": {"mean_charges_e": {"Ag": 0.19, "Ga": 0.65, "Te": -0.28}, "charges_of_unlike_sites_e": {"Te1": -0.32, "Te2": -0.27}, "mean_basin_volumes_Å3": {"Ag": 19.5, "Ga": 15.5, "Te": 29.9}}, "ground_state": {"method": "r²SCAN+rVV10", "program": "our DFT code", "energy_above_hull_meV_per_atom": 74, "magnetic_order": "none"}, "run_times": {"this_property": ["Our DFT code, r²SCAN+rVV10 single point with Bader charges (10 atoms, 360 k-points): 12 s on 16 vCPUs (Intel Xeon)."]}}